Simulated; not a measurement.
{"material": "amorphous SiO₂/largely crystalline HfO₂ with an oxide layer of 50% Al and 50% Ga", "family": "dipole layers between amorphous silica and largely crystalline hafnia", "design": {"dopant": "Ga", "codopant": "Al", "share": 50}, "added_cations_1e14_per_cm2": {"Al": 3.63, "Ga": 3.63}, "method": "Learned potentials made this structure. NEP89 quenched the two films, and PET-MAD relaxed them, and then, with every mass set to 25 u, melted the middle of the stack at 5000 K, held it at 3200 K for 4.5 ps, cooled it to 1400 K in 9 ps and then to 100 K, and relaxed it. r²SCAN at 500 eV (PAW, Γ point, dipole correction) then relaxed it for up to 12 steps, towards 0.12 eV/Å. Atoms tagged 0 stayed where the potentials put them, and those tagged 2 moved as one body. The undoped stacks' and crystalline oxides' values were calculated beforehand in the DFT code, with the same PAW files. A threshold shift is the vacuum step of a blank, which is the same stack with a layer of HfO₂, less this stack's.", "check_against_measurements": "This method missed its check: for six elements, differences between mean shifts were 0.32 V off, where 0.25 was allowed and predicting no change gives 0.44. That supports a large change's direction, and not its size. The other quantities are unchecked. Measured with Al alone, in other stacks: +40 mV for each 10¹⁴/cm² (Suarez-Segovia et al., IEEE Electron Device Letters), and +0.12 V for 0.56 nm of its oxide (Zheng et al., IEEE Transactions on Electron Devices, 2022). No measured shift was compared for Ga.", "limits": "There is no silicon channel, gate metal or fixed charge, and the layer was put at the interface by hand. The potentials have no explicit long-range electrostatics. PET-MAD's energies favour large dipoles more than r²SCAN's do, so it probably exaggerates differences between layers. The slab's free faces can set its gap. The melt's height is fixed by an assumed volume for each oxide, which the added thickness mostly repeats.", "note": "This is one small glass. Its step scatters from glass to glass by 0.6 to 1.2 V, depending on the layer, so only the mean of many is a prediction. A state's shares are as the DFT code divides it among the atoms, and another division would give other shares.", "zero_of_the_shifts": "The blank only adds HfO₂ to HfO₂, which should shift nothing, yet its vacuum step lies 0.26 ± 0.05 V from that of the stack with no layer, for an unknown cause. So the zero of these shifts is unsure by about that much, and those from the blank were mostly more negative than the measured ones.", "threshold_shift_of_all_cells_V": {"mean": 0.173, "standard_error": 0.076, "cells": 128, "mean_from_the_stack_with_no_layer": 0.437}, "r2SCAN": {"vacuum_step_hafnia_less_silica_eV": -0.845, "slab_gap_eV": 4.103, "highest_filled_state_shares": {"O": 0.95, "Si": 0.0, "Hf": 0.04, "Al": 0.0, "Ga": 0.0}, "lowest_empty_state_shares": {"O": 0.58, "Si": 0.09, "Hf": 0.17, "Al": 0.02, "Ga": 0.14}, "threshold_shift_V": -0.747, "largest_force_left_eV_per_angstrom": 0.074, "dopants": {"Al": {"effective_coordination_number": 4.15, "oxygen_bond_angstrom": 1.791, "share_of_its_oxygens_on_Si": 0.27, "share_of_its_oxygens_on_Hf": 0.67}, "Ga": {"effective_coordination_number": 3.85, "oxygen_bond_angstrom": 1.847, "share_of_its_oxygens_on_Si": 0.27, "share_of_its_oxygens_on_Hf": 0.6}}, "Si_O_Si_bridges": 42, "oxygens_on_one_Si": 12, "O_O_bonds": 0}, "structure_from_the_learned_potentials": {"cell_angstrom": [10.5, 10.5, 28.0], "elements": "O O O Si O O Si O O Si Si Si O O Si Si O Si O Si O Si Si Si O O Si O Si O O O Si Si O O Si O O Si O O Si O O O O O O O O O O Si O Si Si O O Si O O O O O O O O Si O O O O O O O Hf Hf Hf Hf Hf Hf O Hf O Hf O O O O Hf O Hf O O O Hf O O Hf O O O O O O Hf Hf O O O O Hf Hf O O O O O O O O O O Hf O O O O O Hf Hf Hf Hf O Hf O Hf O O O O O Hf O O Al Al O O Ga O Ga O Al O Al O O Ga O O O Ga", "tags": "10010000100000111011110111110010001010000100001011110011000110000111010121122221211111121222112222112211111121212121211121222121221122221212122111111111111111111111", "positions_angstrom": [[7.579, 3.96, 14.446], [1.394, 6.51, 7.363], [8.62, 4.161, 5.106], [0.788, 6.348, 10.968], [8.257, 10.079, 8.646], [5.277, 7.773, 5.578], [3.845, 8.242, 6.146], [9.301, 0.424, 6.544], [4.915, 8.482, 9.963], [4.896, 7.31, 8.856], [1.675, 0.043, 8.732], [8.517, 4.153, 8.234], [9.757, 8.275, 7.277], [2.667, 0.768, 7.694], [8.22, 9.813, 10.307], [7.186, 2.215, 10.934], [5.91, 2.486, 12.001], [6.628, 7.547, 6.432], [4.413, 5.916, 9.52], [2.191, 0.64, 11.868], [4.126, 2.243, 9.915], [7.468, 7.501, 15.674], [4.367, 3.67, 6.149], [5.668, 8.31, 11.4], [0.979, 1.281, 12.757], [0.064, 4.89, 11.08], [8.915, 4.678, 11.137], [0.179, 7.245, 12.265], [2.022, 5.938, 5.981], [6.277, 7.185, 7.998], [9.744, 9.555, 10.767], [3.202, 4.806, 6.014], [3.911, 0.792, 6.684], [8.727, 9.536, 7.195], [6.558, 2.584, 9.468], [3.847, 7.892, 7.75], [0.762, 1.602, 14.368], [3.892, 2.138, 5.726], [4.679, 3.568, 7.738], [0.535, 7.675, 8.084], [0.061, 2.708, 6.275], [8.412, 3.148, 11.413], [7.195, 4.681, 5.776], [7.486, 8.92, 6.364], [1.434, 8.998, 8.328], [0.747, 5.16, 5.264], [8.174, 6.345, 16.591], [3.81, 9.864, 5.903], [0.31, 7.069, 9.599], [7.61, 0.678, 10.954], [7.236, 8.624, 10.969], [3.446, 1.608, 12.251], [7.202, 4.192, 7.314], [10.064, 4.243, 5.926], [8.424, 5.704, 12.26], [3.972, 5.811, 11.092], [5.148, 2.332, 8.666], [7.341, 6.294, 5.715], [0.371, 0.977, 8.53], [4.355, 2.688, 11.451], [2.057, 0.383, 10.281], [2.702, 7.331, 5.391], [9.688, 4.899, 7.377], [8.979, 2.593, 8.35], [5.714, 4.137, 5.298], [2.402, 6.29, 11.186], [4.011, 4.268, 11.61], [8.35, 4.943, 9.629], [9.943, 1.676, 7.399], [5.069, 6.787, 11.844], [5.21, 1.019, 7.68], [5.131, 9.308, 12.535], [9.898, 0.8, 22.894], [9.916, 2.045, 18.883], [9.569, 9.142, 16.878], [1.148, 3.193, 20.878], [2.901, 4.61, 21.359], [1.148, 1.948, 22.466], [8.154, 7.192, 22.469], [0.935, 3.487, 18.666], [6.4, 4.612, 21.359], [7.975, 2.611, 18.842], [2.926, 8.973, 19.345], [8.105, 5.734, 18.516], [3.95, 7.659, 16.963], [2.788, 0.778, 16.568], [5.011, 5.076, 17.226], [8.16, 8.442, 20.887], [6.194, 6.926, 14.922], [1.15, 5.721, 21.079], [9.901, 9.857, 21.372], [1.152, 8.442, 20.886], [10.342, 0.475, 17.623], [2.626, 5.145, 15.57], [9.904, 8.489, 22.848], [2.9, 8.491, 22.842], [8.15, 1.946, 22.464], [2.898, 3.243, 22.834], [4.437, 10.314, 17.469], [4.519, 6.128, 15.601], [9.899, 3.242, 22.839], [4.649, 0.472, 21.075], [9.451, 7.238, 18.871], [8.189, 3.833, 17.328], [6.405, 9.772, 19.139], [0.416, 4.19, 16.847], [4.753, 8.556, 18.647], [9.176, 4.048, 15.532], [4.652, 5.725, 21.071], [3.416, 7.473, 14.464], [6.397, 3.242, 22.83], [2.844, 4.172, 19.173], [2.898, 9.859, 21.368], [6.297, 0.471, 16.988], [2.905, 6.048, 22.887], [8.227, 0.76, 17.647], [8.152, 0.469, 21.08], [3.792, 2.613, 16.882], [10.198, 5.532, 14.65], [1.7, 9.509, 17.268], [2.899, 0.802, 22.89], [6.602, 4.384, 19.288], [1.147, 0.47, 21.081], [4.647, 3.198, 20.876], [6.399, 9.86, 21.368], [6.061, 2.025, 18.305], [6.401, 6.048, 22.886], [6.097, 1.404, 15.303], [8.155, 3.193, 20.878], [8.152, 5.722, 21.075], [8.17, 8.765, 18.52], [4.708, 3.65, 18.484], [4.648, 1.948, 22.46], [4.653, 7.195, 22.466], [9.9, 6.047, 22.892], [9.901, 4.608, 21.364], [1.594, 1.61, 17.974], [1.151, 7.194, 22.47], [6.715, 7.251, 18.735], [6.402, 8.49, 22.839], [10.017, 9.746, 19.246], [4.651, 8.447, 20.883], [6.397, 0.802, 22.888], [1.032, 8.201, 18.763], [8.685, 7.756, 14.548], [3.142, 9.915, 15.063], [10.097, 8.811, 15.238], [9.42, 6.521, 13.419], [2.249, 2.197, 14.873], [10.107, 9.763, 13.809], [6.126, 2.994, 14.459], [0.988, 7.731, 15.405], [0.18, 9.165, 12.263], [0.648, 0.597, 15.678], [2.586, 8.399, 15.928], [2.18, 9.559, 12.383], [3.232, 3.523, 15.441], [10.028, 2.585, 14.541], [1.42, 6.61, 17.793], [1.025, 5.898, 16.105], [7.044, 8.863, 16.562], [9.746, 4.565, 19.306], [4.663, 4.055, 14.563], [3.647, 8.998, 13.508]]}, "structure_after_r2SCAN": {"cell_angstrom": [10.5, 10.5, 28.0], "elements": "O O O Si O O Si O O Si Si Si O O Si Si O Si O Si O Si Si Si O O Si O Si O O O Si Si O O Si O O Si O O Si O O O O O O O O O O Si O Si Si O O Si O O O O O O O O Si O O O O O O O Hf Hf Hf Hf Hf Hf O Hf O Hf O O O O Hf O Hf O O O Hf O O Hf O O O O O O Hf Hf O O O O Hf Hf O O O O O O O O O O Hf O O O O O Hf Hf Hf Hf O Hf O Hf O O O O O Hf O O Al Al O O Ga O Ga O Al O Al O O Ga O O O Ga", "tags": "10010000100000111011110111110010001010000100001011110011000110000111010121122221211111121222112222112211111121212121211121222121221122221212122111111111111111111111", "positions_angstrom": [[7.449, 3.658, 14.232], [1.394, 6.51, 7.363], [8.62, 4.161, 5.106], [0.785, 6.249, 10.909], [8.257, 10.079, 8.646], [5.277, 7.773, 5.578], [3.845, 8.242, 6.146], [9.301, 0.424, 6.544], [4.917, 8.469, 9.969], [4.896, 7.31, 8.856], [1.675, 0.043, 8.732], [8.517, 4.153, 8.234], [9.757, 8.275, 7.277], [2.667, 0.768, 7.694], [8.226, 9.754, 10.288], [7.176, 2.134, 10.924], [5.877, 2.36, 11.991], [6.628, 7.547, 6.432], [4.412, 5.894, 9.469], [2.187, 0.532, 11.834], [4.116, 2.196, 9.898], [7.373, 7.216, 15.481], [4.367, 3.67, 6.149], [5.696, 8.238, 11.384], [0.887, 1.078, 12.637], [0.047, 4.795, 11.006], [8.897, 4.6, 11.092], [0.177, 7.127, 12.199], [2.022, 5.938, 5.981], [6.277, 7.185, 7.998], [9.762, 9.491, 10.686], [3.202, 4.806, 6.014], [3.911, 0.792, 6.684], [8.727, 9.536, 7.195], [6.551, 2.553, 9.474], [3.847, 7.892, 7.75], [0.596, 1.309, 14.258], [3.892, 2.138, 5.726], [4.679, 3.568, 7.738], [0.535, 7.675, 8.084], [0.061, 2.708, 6.275], [8.407, 3.07, 11.362], [7.195, 4.681, 5.776], [7.486, 8.92, 6.364], [1.434, 8.998, 8.328], [0.747, 5.16, 5.264], [8.067, 6.01, 16.349], [3.81, 9.864, 5.903], [0.303, 7.02, 9.57], [7.596, 0.6, 10.957], [7.255, 8.549, 10.935], [3.398, 1.551, 12.234], [7.202, 4.192, 7.314], [10.064, 4.243, 5.926], [8.376, 5.624, 12.189], [3.974, 5.748, 11.033], [5.148, 2.332, 8.666], [7.341, 6.294, 5.715], [0.371, 0.977, 8.53], [4.322, 2.622, 11.438], [2.095, 0.354, 10.249], [2.702, 7.331, 5.391], [9.688, 4.899, 7.377], [8.979, 2.593, 8.35], [5.714, 4.137, 5.298], [2.397, 6.194, 11.117], [4.032, 4.21, 11.553], [8.305, 4.93, 9.615], [9.943, 1.676, 7.399], [5.082, 6.71, 11.785], [5.21, 1.019, 7.68], [5.149, 9.202, 12.541], [9.765, 0.442, 22.682], [9.788, 1.738, 18.706], [9.454, 8.842, 16.729], [1.016, 2.835, 20.667], [2.768, 4.252, 21.148], [1.016, 1.589, 22.254], [8.022, 6.834, 22.258], [0.807, 3.169, 18.462], [6.268, 4.253, 21.147], [7.851, 2.298, 18.633], [2.802, 8.619, 19.129], [7.972, 5.408, 18.297], [3.84, 7.334, 16.745], [2.675, 0.473, 16.427], [4.892, 4.761, 17.002], [8.027, 8.083, 20.675], [6.104, 6.641, 14.715], [1.017, 5.362, 20.867], [9.768, 9.498, 21.16], [1.019, 8.084, 20.674], [10.21, 0.178, 17.477], [2.52, 4.854, 15.347], [9.772, 8.13, 22.637], [2.767, 8.132, 22.63], [8.017, 1.587, 22.252], [2.765, 2.885, 22.623], [4.328, 9.995, 17.283], [4.42, 5.817, 15.372], [9.766, 2.883, 22.628], [4.516, 0.114, 20.864], [9.314, 6.903, 18.644], [8.06, 3.517, 17.109], [6.279, 9.445, 18.94], [0.3, 3.874, 16.643], [4.628, 8.229, 18.43], [9.02, 3.796, 15.334], [4.519, 5.366, 20.859], [3.322, 7.196, 14.246], [6.265, 2.884, 22.618], [2.719, 3.852, 18.962], [2.765, 9.5, 21.157], [6.186, 0.162, 16.793], [2.772, 5.69, 22.676], [8.107, 0.46, 17.452], [8.019, 0.11, 20.868], [3.68, 2.305, 16.691], [10.122, 5.248, 14.455], [1.593, 9.184, 17.079], [2.767, 0.444, 22.679], [6.48, 4.054, 19.074], [1.015, 0.112, 20.87], [4.514, 2.84, 20.664], [6.267, 9.501, 21.156], [5.932, 1.713, 18.096], [6.269, 5.69, 22.675], [5.976, 1.095, 15.111], [8.023, 2.835, 20.666], [8.02, 5.363, 20.864], [8.044, 8.442, 18.346], [4.587, 3.341, 18.272], [4.516, 1.59, 22.248], [4.52, 6.836, 22.254], [9.768, 5.688, 22.68], [9.769, 4.25, 21.152], [1.474, 1.295, 17.82], [1.019, 6.835, 22.259], [6.587, 6.916, 18.505], [6.27, 8.132, 22.628], [9.902, 9.412, 19.06], [4.518, 8.088, 20.672], [6.265, 0.443, 22.677], [0.904, 7.872, 18.553], [8.611, 7.561, 14.411], [3.024, 9.632, 14.918], [10.026, 8.62, 15.102], [9.422, 6.38, 13.326], [2.076, 1.909, 14.762], [10.003, 9.593, 13.674], [6.009, 2.667, 14.23], [0.871, 7.463, 15.183], [0.197, 9.048, 12.163], [0.508, 0.281, 15.545], [2.47, 8.087, 15.744], [2.181, 9.425, 12.274], [3.112, 3.222, 15.262], [9.843, 2.266, 14.41], [1.313, 6.306, 17.557], [0.912, 5.588, 15.89], [6.928, 8.552, 16.384], [9.595, 4.224, 19.092], [4.539, 3.727, 14.362], [3.62, 8.766, 13.395]]}, "run_times": ["melt and quench of 2 cells with the learned potential PET-MAD, 64 runs (164 atoms): 2,013 to 5,082 s each on 4 vCPUs (AMD EPYC, Intel Xeon).", "r²SCAN relaxation, 128 runs (164 atoms): 107 to 628 s each on 16 vCPUs (AMD EPYC, Intel Xeon).", "HSE06 single point, 4 runs (164 atoms): 346 to 918 s each on 16 vCPUs (AMD EPYC, Intel Xeon)."]}